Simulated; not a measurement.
{"formula": "Gd3Bi5O12", "space_group": "I-43m", "property": "lattice thermal conductivity", "of": {"temperature_K": 600}, "method": {"name": "the phonons' Boltzmann equation with three-phonon, four-phonon and isotope scattering but none by spins, and wave-like tunnelling between branches, on forces from r²SCAN", "program": "The DFT code, phono3py 4.13 and FourPhonon 1.3, with our own scripts for the force constants", "known_error": "In our tests near 300 K, some in PBEsol, crystals that were too anharmonic for this method or had imaginary modes came out at 0.3 to 4 times the measured value."}, "notes": ["The crystal is taken as perfectly ordered, and any mixing of its elements on one kind of site, as in a solid solution, would usually lower the conductivity, and greatly if their masses differ widely.", "An element's sites are numbered in the order in which the structure lists them.", "Wavevectors q are in the reciprocal axes of the conventional cell.", "The vibrations are calculated without spin–orbit coupling, which can shift them with such heavy atoms.", "The remaining notes are on the crystal's structure and ground state.", "With spin–orbit coupling a gap in r²SCAN is usually too narrow, so it needn't be nearer the real one than the gap without.", "r²SCAN can choose the wrong magnetic order, or give one to a crystal that really has none."], "caution": "Some of these results are doubtful; see the notes after them.", "values": {"conductivity_W_per_m_K": null}, "structure": {"cell": {"a": 11.077}, "sites": [["Gd", "12d", 0.25, 0.5, 0], ["Bi", "8c", 0.24, 0.24, 0.24], ["Bi", "12e", 0.2811, 0, 0], ["O", "24g", 0.1048, 0.1048, 0.395], ["O", "24g", 0.1374, 0.1374, 0.6561]], "relaxed_in": "r²SCAN", "starting_structure": "a guess, made by putting other elements into a known structure and scaling its cell"}, "ground_state": {"method": "r²SCAN", "program": "dft", "energy_above_hull_meV_per_atom": 0, "magnetic_order": "ferrimagnetic", "kind_of_order_is_decided_in_this_method": false}, "notes_on_the_results": {"notes": ["The conductivity isn't settled, since at 600 K the calculated widths of its phonons are on average 10.2% of their frequencies, and we trust this perturbation theory only up to 8%. The fitted force constants give no imaginary phonon.", "The solution itself came to 0.97 W/(m K), as a mean over directions. That and the figures below may be far off, and count as no values. In our tests, crystals that were too anharmonic mostly came out at 0.4 to 0.9 times their measured conductivities, but CuI at 4 times. The force constants were fitted to the forces in 36 randomly displaced supercells, with Born charges found by perturbation theory with PBEsol, on the crystal as relaxed in that.", "The forces are those of the ferrimagnetic state that was calculated, at 0 K. Its spins then have less symmetry than the crystal, so the fit averages the force constants over their domains, and misses the harmonic forces by 0.2%. Heat that the spins carry is left out, and so is their scattering of phonons. That scattering would lower the lattice's part, above all where the spins are disordered. In our test at 300 K, MnF₂, MnO and MnTe, and NiO and Fe₂O₃ with a U, came out at 0.7 to 1.4 times their measured conductivities, but Cr₂O₃ at 3.4 times.", "The heat capacity is 2.32 MJ/(m³ K). In displacements as large as classical thermal motion's, the cubic forces are 22% of the harmonic ones. The strongest bonds set that figure, which says little of a loosely held atom. Over all the modes, most of which carry little heat, the phonons' widths are on average 10.2% of their frequencies. Four-phonon collisions make 13% of the scattering of those that carry the heat.", "Half of the heat is carried by phonons below 31 cm⁻¹, and nine tenths below 128, in a spectrum that reaches 655. Half is carried by free paths of over 17 nm, in modes that hold 0.25% of the heat capacity. Half is carried by phonons that are faster than 2.1 km/s, and half by those that live longer than 6.9 ps. These medians follow whichever modes still carry the heat, so more scattering can raise them.", "By frequency, in steps of 50 cm⁻¹ from zero, the shares of the heat are 83, 5, 2, 2, 2 and 2%, with 4% above 300. By branch, counted from the lowest at each wavevector, the first 6 carry 19, 38, 26, 0, 1 and 0%, and the other 114 together 16%.", "These are the 8 modes with the largest shares of the heat on this mesh of 125 wavevectors, each with its number of equivalent wavevectors, its frequency, speed and lifetime, and their joint share: branch 2 at q = (1/5, 1/5, 0), ×12, 20 cm⁻¹, 2.2 km/s, 25 ps, 26.9%; branch 3 at q = (1/5, 1/5, 0), ×12, 31 cm⁻¹, 3.4 km/s, 8.5 ps, 22.6%; branch 1 at q = (1/5, 1/5, 0), ×12, 17 cm⁻¹, 1.9 km/s, 9.0 ps, 7.6%; branch 1 at q = (2/5, 1/5, 1/5), ×24, 31 cm⁻¹, 1.9 km/s, 5.2 ps, 6.4%; branch 2 at q = (2/5, 1/5, 1/5), ×24, 31 cm⁻¹, 1.7 km/s, 6.1 ps, 6.1%; branch 2 at q = (3/5, 1/5, 0), ×24, 38 cm⁻¹, 1.6 km/s, 2.8 ps, 2.2%; branch 3 at q = (2/5, 0, 0), ×6, 43 cm⁻¹, 2.7 km/s, 3.1 ps, 2.2%; branch 2 at q = (2/5, 0, 0), ×6, 24 cm⁻¹, 1.9 km/s, 4.9 ps, 1.7%. The modes nearest Γ also stand for the longer waves that the mesh misses, so their shares, and those of the lowest frequencies, depend on the mesh.", "It would be 7% higher without four-phonon scattering, the same with one isotope of each element, and the same by relaxation times. Tunnelling between modes gives 53% of it, or 0.52 W/(m K), which is left out of the shares of the heat above. Our own correction for the longest sound waves, which phono3py's mesh samples poorly, gives 12% of the conductivity. In grains of 100 nm, whose walls scatter every phonon, it is 0.87 W/(m K), or 90% as much. Of the heat in those grains, tunnelling aside, half is carried below 31 cm⁻¹ and nine tenths below 181, and the lowest three branches carry 78%. Tunnelling isn't calculated again for the mean values without four-phonon scattering, with one isotope of each element and in grains, but is held at 0.52 W/(m K).", "By the fitted force constants, the lowest optical mode at Γ is 54 cm⁻¹, with 62% of its kinetic energy on Bi (53% on Bi2) and 30% on Gd; and the lowest mode of the waves that double the cell, at N, is 34 cm⁻¹, moving the atoms mostly across the wavevector, with 62% of its kinetic energy on Bi (41% on Bi2 and 21% on Bi1), 27% on Gd and 11% on O. Under 40 cm⁻¹ the fit can be off by tens of cm⁻¹, and can hide a weak instability.", "At 600 K its phonons are strongly damped. Heat then also shifts their frequencies, which is left out, and can change the value by a third or more.", "A separate calculation of its harmonic spectrum, by frozen waves, found no imaginary mode at its own wavevectors.", "The remaining notes are on the crystal's structure and ground state.", "The magnetic order is undecided, since the lowest states are too close to rank with confidence.", "The gap depends on the order: in r²SCAN and on the same k-points, another state, with opposed spins and no net moment, has a gap that is 0.06 eV wider.", "The ground state's band edges weren't searched for again with spin–orbit coupling, so its gap with that may be too wide.", "Without spin–orbit coupling, a wide gap in r²SCAN of an oxide of Bi is typically within about 10% of the measured edge of absorption."]}, "run_times": {"this_property": ["Drawing of randomly displaced supercells: 3 s on 4 vCPUs (AMD EPYC).", "r²SCAN single point, 40 runs (spin-polarised): from 62 s (160 atoms, 2 k-points) to 4.1 min (200 atoms, 4 k-points) on 16 vCPUs, summing to 79 min.", "PBEsol single point (40 atoms, 3×3×3 k-mesh, spin-polarised): 63 s on 4 vCPUs (AMD EPYC).", "PBEsol single point (40 atoms, 4×4×4 k-mesh, spin-polarised): 41 s on 16 vCPUs (AMD EPYC).", "PBEsol relaxation (40 atoms, 3×3×3 k-mesh, spin-polarised, 6 steps): 45 s on 16 vCPUs (AMD EPYC).", "PBEsol single point with band energies, 4 runs (40 atoms, 4×4×4 k-mesh, spin-polarised): from 66 s to 2.1 min (both of those: bands at 15 k-points) on 16 vCPUs, summing to 5.6 min.", "PBEsol DFPT permittivity and Born charges with their ground state (40 atoms, 3×3×3 k-mesh, 4×4×4 k-mesh for the field's response in a reduced basis, spin-polarised): 8.0 min on 32 vCPUs (AMD EPYC).", "phono3py and FourPhonon, phonon Boltzmann transport with three-phonon scattering and randomly sampled four-phonon processes, after a fit of force constants to given forces (40 atoms, 125 three-phonon q-points): 3.5 min on 16 vCPUs (AMD EPYC).", "Together these used 28 vCPU-hours."]}}